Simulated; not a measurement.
{"formula": "Na3TcO4", "space_group": "P2/c", "property": "relaxed structure and formation energy", "method": {"name": "r²SCAN", "program": "dft", "known_error": "On oxides and halides in our tests, it missed measured formation enthalpies by 0.07 eV per atom and volumes by 1% on average. Its competing phases and elements may have used any of our builds. Put on one zero, their energies agreed within 0.13 meV per atom in nine of ten, but about one magnetic run in fifty ended in another state."}, "notes": ["A learned potential took the relaxation's first steps, and DFT finished it. No distortion of lower symmetry was looked for, except any that an order of spins or orbitals brings, so the crystal may be unstable against one.", "The hull is built from a list of measured and predicted phases of these elements, in the same method. Most of those were relaxed by a learned potential and then loosely by DFT, which in a few left the potential's cell as it was.", "In our tests the cohesive energies of 22 transition metals missed by 0.4 eV per atom on average, and a compound carries its elements' errors in proportion.", "The density takes Tc's mass number as 98.", "A label such as Na1 counts that element's sites, in the structure's order.", "The formation energy is relative to bcc Na, hcp Tc and O₂ molecules.", "Technetium has no stable isotope, so this crystal is radioactive.", "r²SCAN can choose the wrong magnetic order, or give one to a crystal that really has none."], "caution": "Some of these results are doubtful; see the notes after them.", "structure": {"cell": {"a": 5.689, "b": 6.402, "c": 5.425, "beta": 110.07}, "sites": [["Na", "2e", 0, 0.1167, 0.25], ["Na", "2e", 0, 0.6222, 0.25], ["Na", "2f", 0.5, 0.3813, 0.25], ["Tc", "2f", 0.5, 0.8709, 0.25], ["O", "4g", 0.278, 0.3281, 0.5412], ["O", "4g", 0.3039, 0.1038, 1.0037]], "relaxed_in": "r²SCAN", "before_relaxation": {"source": "a guess, made by putting other elements into another crystal's structure, and relaxing or resizing it with learned potentials", "space_group": "P2/c", "cell": {"a": 5.733, "b": 6.436, "c": 5.421, "beta": 110.68}, "sites": [["Na", "2e", 0, 0.1168, 0.25], ["Na", "2e", 0, 0.6165, 0.25], ["Na", "2f", 0.5, 0.3777, 0.25], ["Tc", "2f", 0.5, 0.8661, 0.25], ["O", "4g", 0.2715, 0.3332, 0.5448], ["O", "4g", 0.3143, 0.0948, 0.9935]]}}, "values": {"formation_energy_eV_per_atom": -1.788, "energy_above_hull_meV_per_atom": 0, "cohesive_energy_eV_per_atom": 4.39, "band_gap_eV": 0.08, "gap_is_direct": false, "least_direct_gap_eV": 0.23, "density_g_per_cm3": 4.13, "volume_Å3_per_atom": 11.6, "magnetic_order": "ferromagnetic", "kind_of_order_is_decided_in_this_method": false, "net_moment_μB_per_formula_unit": 2.0, "dimensions_of_bonding": 3, "is_polar": false, "nearest_neighbours_Å": {"Tc–O": 1.88, "Na–O": 2.26}, "neighbours": {"Na1": "6 O (2 at 2.26, 2 at 2.29 and 2 at 2.52 Å) [NaO₆ octahedron, uneven bonds, angles 75 to 106°]", "Na2": "6 O (2 at 2.26, 2 at 2.52 and 2 at 2.61 Å) [NaO₆ octahedron, uneven bonds, angles 73 to 100°]", "Na3": "6 O (2 at 2.27, 2 at 2.31 and 2 at 2.36 Å) [NaO₆ octahedron, angles 73 to 105°]", "Tc": "6 O (2 at 1.88, 2 at 2.05 and 2 at 2.06 Å) [TcO₆ octahedron, angles 79 to 95°]", "O1": "1 Tc at 1.88 Å and 5 Na at 2.26 to 2.61 Å", "O2": "2 Tc at 2.05 and 2.06 Å (101° apart) and 4 Na (1 at 2.27, 1 at 2.29 and 2 at 2.52 Å)"}, "shortest_distances_of_other_pairs_Å": {"Na–Na": 3.1, "Na–Tc": 3.13, "Tc–Tc": 3.18}, "lowest_mixture_of_other_formulas": [{"formula": "Na4TcO5", "space_group": "P-1", "share_of_atoms": 0.625, "formation_energy_eV_per_atom": -1.772, "structure_is_by_analogy": true}, {"formula": "Na2TcO3", "space_group": "C2/m", "share_of_atoms": 0.375, "formation_energy_eV_per_atom": -1.815, "structure_is_by_analogy": true}], "energy_above_that_mixture_meV_per_atom": 0}, "notes_on_the_results": {"notes": ["Through its 6 O, Na1 shares edges with 8 Na and 4 Tc, and corners with 4 Na (Na–O–Na 162 to 163°) and 2 Tc. Through its 6 O, Na2 shares edges with 10 Na and 2 Tc, and corners with 2 Na (Na–O–Na 160°) and 4 Tc. Through its 6 O, Na3 shares edges with 8 Na and 4 Tc, and corners with 6 Na (Na–O–Na 160 to 163°). Through its 6 O, Tc shares edges with 10 Na and 2 Tc, and corners with 6 Na.", "Learned potentials relaxed some other structures of this formula and put them higher, and DFT didn't calculate them, so one may still be lower.", "The magnetic order is undecided, since the lowest states are too close to rank with confidence.", "The gap depends on the order: in r²SCAN and on the same k-points, another state, with opposed spins and no net moment, has a gap of 0.43 eV.", "The band gap is indirect, from the zone-boundary point k = (0, 0.5, 0) to a point near k = (0.35, 0, −0.36). Both edges of the gap belong to the majority spin. The least direct gap within one spin lies at Γ. Here k is in the reciprocal axes of the conventional cell.", "Without a U, the gap in r²SCAN of a compound with moments on an open d shell can be several times too narrow."]}, "run_times": {"relaxation_and_ground_state": ["The learned potential PET-MAD, first guess at the structure, which DFT may not use (16 atoms): 13 s on 4 vCPUs (Intel Xeon).", "r²SCAN single point, 2 runs (16 atoms): 10 s (144 k-points, light settings) and 12 s (48 k-points, spin-polarised) on 4 vCPUs (AMD EPYC).", "r²SCAN single point, 17 runs (spin-polarised): from 8 s (32 atoms, 72 k-points, light settings) to 58 s (32 atoms, 240 k-points) on 16 vCPUs (AMD EPYC), summing to 4.3 min.", "r²SCAN relaxation, 2 runs (spin-polarised): 44 s (16 atoms, 192 k-points, 11 steps) and 49 s (32 atoms, 60 k-points, 6 steps) on 16 vCPUs (AMD EPYC).", "r²SCAN single point with band energies, 2 runs (16 atoms, 480 k-points, spin-polarised): 26 s (bands at 32 k-points) and 51 s (bands at 357 k-points) on 16 vCPUs (AMD EPYC).", "Together these used 1.9 vCPU-hours."]}}